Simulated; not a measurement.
{"formula": "Mg2Ni3Sb", "space_group": "R-3m", "property": "electric field gradients and quadrupole couplings", "method": {"name": "r²SCAN", "program": "our DFT code", "known_error": "In our tests on 74 crystals, 83 quadrupole couplings of various elements lay typically 10% from the measured ones, and within 25% four times in five, though small ones can be far off."}, "notes": ["The gradients are for atoms at rest. Vzz is the tensor's principal value of largest size. A coupling is the size of eQVzz/h, for the isotope's tabulated quadrupole moment Q (Stone, IAEA, INDC(NDS)-0833, 2021).", "Spin–orbit coupling is left out, which can move the gradients at and beside Sb. In our tests it moved some heavy elements' by next to nothing, and Bi's in Bi₂Se₃ by over half.", "The gradient at Ni is less sure than the known error says. In our repeats of gradients over 0.3 × 10²¹ V/m² that passed our other checks, our DFT code's and VASP's sizes differed by over a quarter at 17 of 48 sites of Ni and 12 of 44 of Ir, against 4% of all others."], "caution": "Some of these results are doubtful; see the notes after them.", "values": {"sites": {"Mg": {"Vzz_1e21_V_per_m2": -0.85, "asymmetry": 0.0, "isotope": "25Mg", "quadrupole_coupling_size_MHz": 4.09, "highest_NQR_line_MHz": 1.23}, "Ni": {"Vzz_1e21_V_per_m2": 3.91, "asymmetry": 0.73, "isotope": "61Ni", "quadrupole_coupling_size_MHz": 15.3, "highest_NQR_line_MHz": 8.3}, "Sb": {"Vzz_1e21_V_per_m2": -11.6, "asymmetry": 0.0, "Vzz_axis": "along c", "isotope": "121Sb", "quadrupole_coupling_size_MHz": 153, "highest_NQR_line_MHz": 45.8}}}, "structure": {"cell": {"a": 5.107, "c": 11.898}, "sites": [["Mg", "6c", 0, 0, 0.3785], ["Ni", "9d", 0.5, 0, 0.5], ["Sb", "3a", 0, 0, 0]], "relaxed_in": "r²SCAN", "starting_structure": "a calculated one from the Alexandria database"}, "ground_state": {"method": "r²SCAN", "program": "our DFT code", "energy_above_hull_meV_per_atom": 74, "magnetic_order": "none"}, "notes_on_the_results": {"notes": ["By Löwdin's projections, Sb's p orbital along the axis of Vzz holds 1.30 electrons, and the two across it 1.38 each on average. These counts move charge from anions to cations, so they compare only between sites with like neighbours, and to about 0.03 electron. In our tests an imbalance of under 0.2 electron followed the gradient poorly.", "At Mg and Ni, a coarser mesh of k-points may change the gradient by up to a quarter, or by 0.04 × 10²¹ V/m² where it is small."]}, "run_times": {"this_property": ["Our DFT code, r²SCAN single point with electric field gradients (6 atoms, 17×17×17 k-mesh): 15 s on 16 vCPUs (AMD EPYC).", "Our DFT code, r²SCAN single point with electric field gradients (6 atoms, 13×13×13 k-mesh): 23 s on 4 vCPUs (AMD EPYC).", "Our DFT code, r²SCAN single point (6 atoms, 10×10×10 k-mesh): 16 s on 4 vCPUs (AMD EPYC).", "Together these used 6.6 vCPU-minutes."]}}